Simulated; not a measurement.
{"formula": "Pd8Ga2Al", "space_group": "C2/m", "property": "plasma frequency and Fermi velocity", "method": {"name": "r²SCAN", "program": "The DFT code and BoltzTraP2 26.3.1", "known_error": "In our tests on 28 metals, its plasma frequencies missed the measured ones by 13% in the median and were mostly too high, most of all in the magnets Fe and FeSn, at 1.7 and 2.6 times the measured."}, "notes": ["BoltzTraP2 interpolated the bands from 2731 irreducible k-points. The sums over the Fermi surface are at 300 K, without spin–orbit coupling. The plasma frequency is Drude's, unscreened. All electrons are taken to have one mean free path λ, which isn't calculated. Correlations that make electrons heavier are left out."], "values": {"plasma_frequency_eV": 4.9, "rms_fermi_velocity_1e5_m_per_s": 6.17, "resistivity_times_mean_free_path_1e-16_ohm_m2": 13.7, "lowest_plasma_frequency_eV": 4.75, "highest_plasma_frequency_eV": 5.17, "resistivity_times_mean_free_path_along_best_axis_1e-16_ohm_m2": 11.9, "resistivity_times_mean_free_path_along_worst_axis_1e-16_ohm_m2": 15.6}, "structure": {"cell": {"a": 13.739, "b": 4.089, "c": 6.076, "beta": 108.33}, "sites": [["Pd", "4i", 0.0987, 0, 0.4623], ["Pd", "4i", 0.1717, 0, 0.9366], ["Pd", "4i", 0.3335, 0, 0.761], ["Pd", "4i", 0.4667, 0, 0.2449], ["Ga", "4i", 0.2956, 0, 0.3309], ["Al", "2a", 0, 0, 0]], "relaxed_in": "r²SCAN", "starting_structure": "a calculated one from the Alexandria database"}, "ground_state": {"method": "r²SCAN", "program": "dft", "energy_above_hull_meV_per_atom": 44, "magnetic_order": "none"}, "notes_on_the_results": {"notes": ["The plasma frequency is 5.17 eV at 21° from c, 4.77 at 13° from [101] and 4.75 along b, with a root mean square of 4.90. On their own k-mesh, these sums have 0.36 states per eV and atom at the Fermi level.", "The resistivity times λ is 11.9 × 10⁻¹⁶ Ω m² at 14° from c, 14.0 along b and 15.6 at 14° from the normal to the bc plane, with a harmonic mean of 13.7."]}, "run_times": {"this_property": ["r²SCAN single point with band energies, 9 runs (11 atoms, 315 k-points): from 17 s (bands at 128 k-points) to 69 s (bands at 910 k-points) on 16 vCPUs (Intel Xeon), summing to 5.7 min.", "BoltzTraP2, band interpolation and Boltzmann transport, 4 runs (11 atoms, 6 bands): from 9 s (128 irreducible k-points) to 44 s (2,731 irreducible k-points) on 4 vCPUs (AMD EPYC), summing to 78 s.", "Together these used 97 vCPU-minutes."]}}